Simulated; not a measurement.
{"formula": "Ba2Mg4In3Sn", "space_group": "P-4m2", "property": "optical response and colour of a metal", "method": {"name": "r²SCAN", "program": "dft", "known_error": "In our tests on 21 metals, its reflectance near 633 nm missed the measured one by 4 percentage points in the median, but by 19 to 28 in copper, TiN and AuAl₂, and in an earlier test by 38 in VN."}, "notes": ["The spectrum is that of independent particles, without local fields or spin–orbit coupling. The free electrons' damping isn't calculated, but taken as 0.1 eV. The transitions between bands are smeared by 0.1 eV, and their lifetimes, which would smooth peaks and dips, are left out.", "A reflectance is a flat surface's at normal incidence, and the colour is that of its mirror reflection in daylight. They and ε are means over polarisations. The film is free-standing and has that mean ε, and the sunlight is AM1.5G. The sphere is far smaller than the wavelength, and a value for a range is a mean over photon energy.", "The lowest plasmon is taken as the first energy at which ε₁ rises through zero with an ε₂ under 2, or under 5 if that zero is sharp. The strongest peak of energy loss can lie far higher. Over 8 eV ε₁ often grazes zero, so the plasmon can be many eV wide, and another zero could have counted. Its energy hasn't been tested against measurement."], "structure": {"cell": {"a": 4.92, "c": 12.303}, "sites": [["Ba", "2g", 0, 0.5, 0.2521], ["Mg", "1a", 0, 0, 0], ["Mg", "1b", 0.5, 0.5, 0], ["Mg", "2g", 0, 0.5, 0.6339], ["In", "1c", 0.5, 0.5, 0.5], ["In", "2g", 0, 0.5, 0.8672], ["Sn", "1d", 0, 0, 0.5]], "relaxed_in": "r²SCAN", "starting_structure": "a calculated one from the Alexandria database"}, "values": {"unscreened_plasma_energy_of_free_electrons_eV": 4.02, "least_unscreened_plasma_energy_over_polarisations_eV": 2.76, "polarisation_of_plasmon_and_onset": "across c", "lowest_plasmon_eV": 10.48, "interband_onset_eV": null, "reflectance_percent": {"450 nm": 54, "550 nm": 50, "633 nm": 51, "650 nm": 52}, "permittivity_at_633_nm": {"ε1": -1.1, "ε2": 16}, "interband_ε2": {"0.5 eV": 66, "0.75 eV": 33, "1 eV": 22, "1.25 eV": 13, "1.5 eV": 11, "2 eV": 15, "3 eV": 14, "5 eV": 3.5}, "plasmonic_quality_−ε1/ε2_at_633_nm": 0.07, "colour_CIELAB": {"L*": 76, "a*": 0, "b*": -4, "C*": 4}, "sunlight_absorbed_by_an_opaque_piece_percent": 41, "daylight_through_a_10_nm_film_percent": 28, "width_of_hyperbolic_range_eV": 0.0, "absorption_of_a_small_sphere_in_water_um2_per_um3": {"400 to 700 nm": 17, "700 to 1350 nm": 8.4}, "mean_interband_ε2_from_800_to_2500_nm": 25}, "ground_state": {"method": "r²SCAN", "program": "dft", "energy_above_hull_meV_per_atom": 65, "magnetic_order": "none"}, "notes_on_the_results": {"notes": ["The free electrons' plasma energy is 4.02 eV (4.5 across c and 2.8 along c). The plasmon is given for light polarised across c, where the crystal conducts best. That polarisation's ε₁ first rises through zero at 1.65 eV, but with an ε₂ of 13 that is too damped to count as a plasmon. The lowest zero that is sharp, or has little loss, is the plasmon at 10.48 eV.", "Up to 8 eV, the mean ε₂ of the transitions between bands has a local peak of 17 at 2.4 eV. For light polarised across c, the ε₂ of the transitions between bands is already over 1 at 0.3 eV, the lowest energy that is looked at, so no onset is given. A clear window, in which it stays under 1 just above the plasmon, is looked for only where the plasmon lies under 5 eV.", "At 633 nm, by axis, ε is −2.2 + 15i across c and 1.1 + 16i along c. Depending on the polarisation, it reflects 52% across c and 49% along c, a contrast of 4 points by the unrounded values.", "Between 0.5 and 5 eV, a small sphere of it in water absorbs with its most prominent peak at 1.56 eV, where its cross-section for each volume is 13 μm² per μm³ and ε is −3.0 + 12i for the polarisation that absorbs most. By 5 eV that cross-section has risen further, to 154. The sphere's plasmon needs ε₁ near −3.5 and a small ε₂.", "From 2.24 eV to 2.74 eV, ε₁ is negative for one polarisation and positive for another, and that is the widest of several such stretches. But to count as hyperbolic it has to be larger in size than ε₂ in both, and no such range is 0.05 eV wide. Within that stretch it comes nearest at 2.34 eV, where ε is −1.9 + 18i across c and 1.7 + 15i along c."]}, "run_times": {"this_property": ["r²SCAN single point with independent-particle optics (10 atoms, 196 k-points, 98-point k-mesh for the optics, 149 bands, k·p interpolation between the k-points): 1.9 min on 4 vCPUs (AMD EPYC)."]}}